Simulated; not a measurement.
{"film": "amorphous In–Zn oxide (In:Zn = 5:1)", "defect": "one added H", "method": "Plane-wave PAW DFT in VASP 6.6.1, with the potentials In_d, Ga_d_GW, Zn, O and H, at 450 eV, in a periodic amorphous cell of about 72 metal atoms, made self-consistent at the one k-point (¼, ¼, ¼). Each run begins with a rough one in PBEsol, which in a charged cell gives a BRMIX warning, as it starts from neutral atoms. Every run is a single point at a structure that r²SCAN relaxed in our DFT code, in a cell that a learned potential had quenched. A defect's structure is a minimum from a search about one site. It needn't be the lowest there, nor its charge the stable one. The cell has one defect for about 100 O, and a uniform background cancels any charge. Its O are matched to the perfect film's by the least movement, which also names any vacant site, and a distance from the defect is from the nearest of that site and its H. r²SCAN and LAK are meta-GGAs, and HSE06 is a screened hybrid. A shift is a core electron's binding energy, as XPS sees it, less its element's mean in the perfect cell. An initial-state shift has no hole, and is that of the depth of r²SCAN's 1s level, for the metals too. A shift with the hole comes from the cost in total energy of taking an electron from one atom's O 1s, In 3d, Ga 2p or Zn 2p shell and out of the cell, while the valence electrons relax, without spin, and the atoms and the other core electrons are held. That cost less the 1s level's depth is set against its mean over eight O, or two atoms of that metal, drawn at random from the perfect cell, and the difference is added to the initial-state shift. A defect's cell is aligned with the perfect one on the levels of the half of the atoms that lie furthest from the defect. The atoms described are any hydroxyl's O, the nearest metal to any H on metal and, where electrons are trapped, the nearby metal or pair of metals whose spheres gain most s electrons in r²SCAN. Beside an H, those must also match the metals that hold the electrons in our DFT code. If that leaves no O or no metal, the most changed one is added, which is that within 4 Å whose 1s level the defect moves most, up or down. In, Ga and Zn count as bonded to O within 2.65, 2.35 and 2.5 Å, and to H within 2.45, 2.2 and 2.25, and H to O within 1.3.", "film's_making": "The film is modelled by 7 cubic, periodic and stoichiometric cells of 174 atoms, with no surface and no hydrogen of their own. A learned potential cooled each from a melt, at 30 K/ps from 1,900 to 700 K, at no pressure. Most compositions were cooled more slowly, but those like this one then tend to crystallise. 1 more of this film's cells was dropped for beginning to crystallise. r²SCAN relaxed the cells to zero pressure, though a cube keeps a shear stress of about 1 GPa, and aged them: it put a vacancy (neutral, and +2) or a proton at each O, or a hydride beside each metal atom, relaxed, undid that and relaxed again, and kept any form that was over 0.04 eV lower with no O–O or metal–metal bond. A wider search can still find lower ones. A sputtered or ALD film isn't made so, and its structure may differ.", "known_errors": "An initial-state shift can have the wrong sign beside a defect: in our first 450 or so defects, r²SCAN's hole added 0.4 to 1.0 eV at a hydroxyl, and took 0.3 to 1.0 eV from a metal with trapped electrons, 0.2 ± 0.1 from a hydride's metal and 0.1 ± 0.2 from an O beside a vacancy. Beside a charged defect that was alone, with no free carriers, the shifts would be roughly 0.2 eV higher for each positive charge and lower for each negative one, which can be 100% of them, and that isn't added. The few drawn atoms leave the zero of the shifts with a hole unsure by about 0.04 eV, or 8% of a shift of 0.5 eV. In five defects' cells, a cutoff of 600 eV or four k-points moved r²SCAN's shifts by at most 0.01 eV, or 2% of their mean size. Between gases, such shifts were within about 5% of those of PySCF with all electrons, though each metal had only two or three gases. No larger cell was tried, and no second code has repeated a film.", "lab_check": "Against hydroxyls' measured O 1s shifts in eight crystalline hydroxides and oxyhydroxides, r²SCAN's were 14% (0.16 eV) off on average, mostly too small, which passes our bar of 25%. LAK's and HSE06's were 12% off. In amorphous InGaZnO₄, ZnGa₂O₄ and ZnAl₂O₄, seven separations of O 1s from a metal's line, less the same in that metal's own oxide, were 92% (0.23 eV) off in r²SCAN, which misses that bar, though the sources themselves scatter by 0.1 to 0.3 eV. The shifts of metal–metal bonds in GaSe and InSe had the right sign and were 33% too small, but are too few for a test. No shift at a vacancy or a hydride was checked.", "series": "XPS shifts: added H atoms in amorphous In–Zn oxide (In:Zn = 5:1)", "cell": {"name": "cell 5, site 143", "atoms_with_no_defect": "In60 Zn12 O102", "side_Å": 13.24, "film's_density_g/cm³": 6.63}, "charge": "+1", "hydrogen_is": "a hydroxyl", "atoms_within_4_Å_of_the_defect_or_described_below,_by_their_numbers_in_this_cell,_xyz_in_Å": "H 174: 0.00 0.00 0.00; O 98: 0.84 0.02 0.49; Zn 67: 1.93 -1.41 -0.72; O 143: 0.24 -2.09 -1.43; In 15: 1.40 2.12 0.30; In 3: -0.11 -0.99 2.37; O 92: -0.45 2.55 -0.60; O 127: -2.02 -0.34 1.80; In 48: -1.73 1.51 -1.95; Zn 71: -0.27 -0.93 -3.02; O 131: 0.09 1.01 -3.04; O 163: -0.04 -2.89 1.53; Zn 60: -3.35 -0.60 0.47; O 155: -3.26 1.09 -0.55; In 38: -1.04 -3.35 -0.23; O 172: 3.06 -0.07 -1.73; O 102: -2.17 -0.42 -2.89; O 74: -0.16 0.84 3.54; O 147: 1.91 -1.52 2.99; O 166: 3.42 1.75 0.58; O 75: -3.03 -2.42 -0.38; In 34: 2.22 1.45 -2.95; O 158: 2.93 -2.65 0.49", "atoms": [{"line": "O 1s of atom 98", "is": "a hydroxyl's O", "neighbours_(and_how_many_O_each_metal_has)": "Zn at 2.17 Å (5 O), In at 2.19 Å (5 O), In at 2.34 Å (6 O); H at 0.969 Å", "from_the_defect_Å": 0.97, "in_the_perfect_film": "Zn at 1.93 Å (4 O), In at 2.05 Å (5 O), In at 2.13 Å (6 O)", "moved_from_there_Å": 0.15, "initial-state_shift_in_r²SCAN_eV": 1.32, "of_which_the_change_from_the_perfect_film_eV": 1.84, "shift_with_the_hole_eV": {"r²SCAN": 2.17, "LAK": 2.33, "HSE06": 2.19}}, {"line": "In 3d of atom 15", "is": "the most changed metal within 4 Å", "neighbours": "O at 2.07, 2.10, 2.12, 2.14 and 2.19 Å; nearest metal In at 3.14 Å", "from_the_defect_Å": 2.56, "in_the_perfect_film": "O at 2.05, 2.12, 2.14, 2.15 and 2.18 Å; nearest metal In at 3.16 Å", "moved_from_there_Å": 0.11, "initial-state_shift_in_r²SCAN_eV": 0.14, "of_which_the_change_from_the_perfect_film_eV": 0.39, "shift_with_the_hole_eV": {"r²SCAN": 0.19, "LAK": 0.18, "HSE06": 0.22}}], "other_atoms_within_4_Å": {"columns": "the atom (and its neighbours), its distance from the defect in Å, its initial-state shift in r²SCAN, and the change in that from the perfect film, in eV", "rows": ["Zn 67 (5 O, was 4 O) 2.50 0.31 0.31", "O 143 (In2Zn2) 2.55 0.14 0.05", "In 3 (6 O) 2.57 -0.42 0.31", "O 92 (In3) 2.66 -0.04 0.15", "O 127 (In2Zn) 2.73 -0.48 0.18", "In 48 (5 O) 3.01 -0.08 0.09", "Zn 71 (4 O) 3.17 -0.07 0.06", "O 131 (In3Zn) 3.21 0.10 0.07", "O 163 (In3) 3.27 -0.39 0.10", "Zn 60 (4 O) 3.44 0.07 0.06", "O 155 (In3Zn) 3.48 0.03 0.02", "In 38 (5 O) 3.51 -0.07 0.03", "O 172 (In3Zn) 3.52 0.35 0.03", "O 102 (In2Zn2) 3.64 -0.03 0.01", "O 74 (In4) 3.65 0.16 0.06", "O 147 (In3Zn) 3.86 -0.06 0.11", "O 166 (In4) 3.88 -0.10 0.10", "O 75 (In2Zn2) 3.90 0.58 -0.01", "In 34 (6 O) 3.97 -0.09 0.01", "O 158 (In3Zn) 3.98 0.19 0.04"]}, "initial-state_shifts_in_r²SCAN_of_the_cell's_101_O_other_than_a_hydroxyl's": {"mean_change_from_the_perfect_film_of_the_13_within_4_Å_eV": 0.07, "greatest_eV": {"here": 0.93, "at_the_same_sites_in_the_perfect_film": 0.92}, "number_over_+0.8_eV": {"here": 1, "at_the_same_sites_in_the_perfect_film": 1}}, "rough_addition_to_the_shifts_beside_the_defect_if_it_were_alone,_with_no_background_or_free_carriers,_as_a_point_charge_in_the_film's_calculated_static_permittivity_eV": 0.16, "mean_seconds_for_one_hole_on_16_vCPUs,_with_the_last_two_starting_from_r²SCAN's_orbitals": {"the start in PBEsol": 318, "r²SCAN": 438, "LAK": 568, "HSE06": 2952}, "run_times": ["r²SCAN ground state, with core levels and field gradients, in VASP, 2 runs (174 to 175 atoms): 475 to 641 s each on 16 vCPUs (AMD EPYC).", "single points with a core hole in r²SCAN, then LAK, then HSE06, in VASP, 2 runs (175 atoms): 4,167 to 4,389 s each on 16 vCPUs (AMD EPYC).", "LAK ground state, with core levels and field gradients, in VASP (175 atoms): 577 s on 16 vCPUs (AMD EPYC).", "HSE06 ground state, with core levels and field gradients, in VASP (175 atoms): 2,614 s on 16 vCPUs (AMD EPYC)."]}